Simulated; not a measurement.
{"formula": "LaNiIrSn2", "space_group": "P4/nmm", "property": "electric field gradients and quadrupole couplings", "method": {"name": "r²SCAN", "program": "our DFT code", "known_error": "These runs use's own PAW data, which differ from the ground state's."}, "notes": ["The gradients are for atoms at rest. Vzz is the tensor's principal value of largest size. A coupling is the size of eQVzz/h, for the isotope's tabulated quadrupole moment Q (Stone, IAEA, INDC(NDS)-0833, 2021). A site's number counts its element's sites in the structure's order.", "Spin–orbit coupling is left out, which can move the gradients at and beside Ir and Sn. In our tests it moved some heavy elements' by next to nothing, and Bi's in Bi₂Se₃ by over half."], "caution": "Some of these results are doubtful; see the notes after them.", "values": {"sites": {"La": {"Vzz_1e21_V_per_m2": 0.14, "asymmetry": 0.0, "isotope": "139La", "quadrupole_coupling_size_MHz": 0.713, "highest_NQR_line_MHz": 0.153}, "Ni": {"Vzz_1e21_V_per_m2": -1.73, "asymmetry": 0.0, "isotope": "61Ni", "quadrupole_coupling_size_MHz": 6.78, "highest_NQR_line_MHz": 3.39}, "Ir": {"Vzz_1e21_V_per_m2": -3.61, "asymmetry": 0.0, "Vzz_axis": "along c", "isotope": "191Ir", "quadrupole_coupling_size_MHz": 71.2, "highest_NQR_line_MHz": 35.6}, "Sn1": {"Vzz_1e21_V_per_m2": -13.6, "asymmetry": 0.0}, "Sn2": {"Vzz_1e21_V_per_m2": -5.7, "asymmetry": 0.0}}}, "structure": {"origin_choice": 2, "cell": {"a": 4.45, "c": 10.521}, "sites": [["La", "2c", 0.25, 0.25, 0.247], ["Ni", "2c", 0.25, 0.25, 0.6234], ["Ir", "2a", 0.75, 0.25, 0], ["Sn", "2b", 0.75, 0.25, 0.5], ["Sn", "2c", 0.25, 0.25, 0.8619]], "relaxed_in": "r²SCAN", "starting_structure": "a calculated one from the Open Quantum Materials Database"}, "ground_state": {"method": "r²SCAN", "program": "our DFT code", "energy_above_hull_meV_per_atom": 0, "magnetic_order": "none"}, "notes_on_the_results": {"notes": ["By Löwdin's projections in our DFT code, Ir's d orbitals hold 8.15 electrons, and dxy + dx²−y² − (dxz + dyz)/2 − dz² is −0.15, with z along the axis of Vzz. These counts move charge from anions to cations, so they compare only between sites with like neighbours, and to about 0.03 electron. A positive imbalance makes Vzz more positive, but uneven p orbitals, which aren't counted, often outweigh it.", "The gradient at Ir is less sure than the known error says.", "The gradient at Ni is less sure than the known error says. In our repeats of gradients over 0.3 × 10²¹ V/m² that passed our other checks, our DFT code's and VASP's sizes differed by over a quarter at 17 of 48 sites of Ni, against 4% of the sites of most other elements.", "At La, Ni, Sn1 and Sn2, a coarser mesh of k-points may change the gradient by up to a quarter, or by 0.04 × 10²¹ V/m² where it is small."]}, "run_times": {"this_property": ["Our DFT code, r²SCAN single point with electric field gradients (10 atoms, 1,960 k-points): 2.4 min on 4 vCPUs (Intel Xeon).", "Our DFT code, r²SCAN single point with electric field gradients on a coarser k-mesh as a check (10 atoms, 864 k-points): 59 s on 4 vCPUs (Intel Xeon).", "Our DFT code, r²SCAN single point (10 atoms, 432 k-points): 40 s on 4 vCPUs (AMD EPYC).", "Together these used 16 vCPU-minutes."]}}